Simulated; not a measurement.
{"formula": "NaSc(BH4)4", "space_group": "Cmcm", "property": "lattice thermal conductivity", "of": {"temperature_K": 300}, "method": {"name": "harmonic phonons by finite displacements in r²SCAN", "program": "Our DFT code for the forces and phonopy 4.13 for the interpolation, with our own scripts for the force constants and sums", "known_error": "In our tests of r²SCAN, 11 of 136 crystals with a measured structure had an imaginary mode, and in 7 crystals whose lowest mode was at 20i to 73i cm⁻¹, VASP's lay within 9 cm⁻¹ of it."}, "notes": ["The remaining notes are on the crystal's structure and ground state.", "The gap in r²SCAN is typically 20 to 30% too narrow, by our tests."], "caution": "Some of these results are doubtful; see the notes after them.", "structure": {"cell": {"a": 8.065, "b": 11.863, "c": 8.91}, "sites": [["Na", "4a", 0, 0, 0], ["Sc", "4c", 0, 0.35, 0.25], ["B", "8f", 0, 0.2386, 0.0387], ["B", "8g", 0.2347, 0.4632, 0.25], ["H", "8f", 0, 0.1835, 0.5737], ["H", "8f", 0, 0.3395, 0.0078], ["H", "8g", 0.1411, 0.019, 0.25], ["H", "8g", 0.2345, 0.8618, 0.25], ["H", "16h", 0.1226, 0.2217, 0.1182], ["H", "16h", 0.1486, 0.4826, 0.1394]], "relaxed_in": "r²SCAN", "starting_structure": "a calculated one from the Materials Project"}, "values": {"conductivity_W_per_m_K": null}, "ground_state": {"method": "r²SCAN", "program": "our DFT code", "energy_above_hull_meV_per_atom": 0, "magnetic_order": "none"}, "notes_on_the_results": {"notes": ["No conductivity was calculated, since the Boltzmann equation needs every phonon to be real.", "There are imaginary modes at 6 of the 6 wavevectors that were calculated. The lowest calculated mode is 154i cm⁻¹ at Γ. It has 96% of its kinetic energy on H. H moves furthest. So the crystal would distort at 0 K, unless zero-point motion prevents it. Heat can make such a structure stable, which harmonic phonons can't show."]}, "run_times": {"this_property": ["Our DFT code, r²SCAN single point (44 atoms, 32 k-points): 18 s on 4 vCPUs (AMD EPYC).", "Our DFT code, r²SCAN single point, 172 runs: from 7 s (44 atoms, 32 k-points) to 22 s (88 atoms, 16 k-points) on 16 vCPUs (AMD EPYC), summing to 45 min.", "Our DFT code, r²SCAN DFPT permittivity and Born charges with their ground state (44 atoms, 36 k-points, further k-points of its own for the field's response): 13 s on 16 vCPUs (AMD EPYC).", "phonopy, phonon spectrum and thermal properties from given force constants (44 atoms): 31 s on 4 vCPUs (Intel Xeon).", "phonopy, phonon density of states from given force constants (44 atoms): 4 s on 4 vCPUs (Intel Xeon).", "Together these used 12 vCPU-hours."]}}